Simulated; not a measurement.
{"material": "amorphous Ge₃₆Se₃₂Te₃₂", "family": "selector and phase-change alloys", "design": {"base": "Ge", "second": "Te", "second_percent": 32, "third": "Se", "third_percent": 32, "fourth": null, "fourth_percent": 0}, "nominal_atomic_percent": {"Ge": 36.0, "Se": 32.0, "Te": 32.0}, "method": "One cell of this glass, which learned potentials quenched from the melt and DFT then relaxed. One cell's values scatter about the glass's. The melts were cooled under a load, which was chosen to bring six trial glasses near their measured densities. So fast a quench leaves more disorder than a real glass has, and the composition may really crystallise or unmix. VASP then calculated the cells in r²SCAN+rVV10 at one k-point, without spin. A cell counts as relaxed if no force is over 0.15 eV/Å. A learned potential proposes how the ions follow a strain or a field, and directions in which it slides are pinned. That can leave one cell's modulus a fifth too high. The moduli are Voigt's averages, an upper bound. Neighbours are counted within 0.4 Å of the sum of their covalent radii but not across four-membered rings, and their means are over the atoms. The mean bond length averages each kind of bond's median. The formation energy is from the elements' crystals and molecules, whose runs had their own cutoff and k-meshes, with no correction. The electrons' responses are plain r²SCAN's. The spectrum is of independent electrons on a finer mesh, with the empty bands raised by HSE06's shift. Tauc's line is fitted where α is 100,000 to 400,000 per cm. The index is at 1550 nm, from that spectrum alone. The index leaves out the defects' absorption, below the Tauc gap or under 0.25 eV in r²SCAN. A nearly gapless cell's index can be a fifth from the others'.", "check_against_measurements": {"summary": "Against measurements on chalcogenide films and glasses, this method's mean error, and its root-mean-square error in a change, were: density 3% low and 4% (32 cases, and 1 with no value); Young's modulus 14% low and 20% (32 cases); index 7% high and 11% (18 cases); dielectric constant κ 4% high and 24% (8 cases, and 2 with no value); Tauc gap 22% low and 29% (27 cases). Over amorphous materials of all sorts, they were 1% high and 2% for 50 bond lengths, and 1% high and 13% for 53 coordination numbers. Between like materials the Tauc gap did no better than predicting no change. There were too few cases to judge dielectric constant κ. No formation energy or thermal conductivity was compared.", "properties": {"density": {"bar": "met", "least_change_taken_as_resolved": "10%"}, "Young's modulus": {"bar": "missed, with an error in a change of 20%, against a bar of 13% and 44% for predicting no change", "least_change_taken_as_resolved": "22%"}, "refractive index": {"bar": "missed, with an error in a change of 11%, against a bar of 3.5% and 22% for predicting no change", "least_change_taken_as_resolved": "13%"}, "mean bond length": {"bar": "missed, with an error in a change of 2.7% among films, against a bar of 2% and 22% for predicting no change", "least_change_taken_as_resolved": "4%"}, "mean coordination number": {"bar": "missed, with an error in a change of 13% (15% among films), against a bar of 10% and 69% for predicting no change", "least_change_taken_as_resolved": "17%"}}, "failed": {"Tauc gap, between like materials": "an error in a change of 29%, against a bar of 9% and 24% for predicting no change"}}, "atoms_in_the_cell": {"Ge": 36, "Se": 32, "Te": 32}, "density_g_per_cm3": 4.807, "youngs_modulus_gpa": 19.228, "mean_coordination": 2.74, "mean_bond_length_angstrom": 2.522, "formation_energy_ev_per_atom": -0.065, "static_dielectric_constant": 14.72, "refractive_index": 3.234, "tauc_gap_ev": 0.96, "bulk_modulus_gpa": 15.31, "shear_modulus_gpa": 7.449, "electronic_dielectric_constant": 9.476, "hse06_gap_between_levels_at_gamma_ev": 0.952, "failures": [], "structure_from_the_learned_potential": {"cubic_cell_side_angstrom": 14.555, "positions_angstrom": {"Ge": [[13.909, 4.067, 8.37], [7.598, 9.262, 10.851], [1.453, 4.976, 5.425], [4.815, 13.878, 3.093], [7.832, 12.466, 1.811], [0.936, 13.179, 10.26], [11.375, 5.996, 6.593], [10.607, 9.867, 8.878], [8.055, 3.116, 13.144], [10.057, 5.974, 0.683], [2.883, 9.225, 6.273], [5.576, 7.316, 8.558], [8.918, 6.914, 4.088], [7.774, 7.887, 7.37], [6.681, 3.294, 2.453], [1.06, 0.744, 0.26], [2.681, 8.027, 2.79], [8.279, 0.593, 10.54], [6.613, 12.616, 12.725], [2.482, 5.513, 7.752], [0.181, 7.208, 10.409], [10.917, 12.294, 5.326], [2.614, 6.219, 14.168], [10.198, 2.91, 8.408], [11.427, 11.963, 2.92], [3.212, 12.972, 7.359], [0.283, 2.986, 12.601], [2.298, 13.902, 2.923], [13.001, 11.377, 11.124], [13.495, 6.643, 13.522], [6.755, 2.429, 8.004], [3.206, 3.122, 1.911], [4.547, 14.481, 10.47], [1.312, 4.988, 1.375], [0.519, 10.875, 3.848], [13.942, 11.24, 7.608]], "Se": [[11.33, 6.814, 4.346], [13.652, 1.009, 13.586], [4.221, 11.128, 6.026], [1.849, 11.488, 8.855], [1.267, 4.669, 9.739], [9.839, 1.52, 11.971], [0.511, 9.418, 5.792], [5.605, 11.763, 2.27], [12.653, 6.296, 11.376], [13.884, 4.489, 14.552], [8.263, 7.121, 1.79], [13.293, 9.575, 9.539], [13.155, 10.314, 2.585], [7.718, 10.115, 8.57], [0.83, 13.085, 4.63], [2.398, 10.368, 2.498], [8.286, 4.103, 9.085], [8.499, 14.093, 3.442], [2.449, 2.289, 13.711], [1.743, 13.075, 0.752], [4.523, 13.77, 12.73], [6.652, 7.098, 10.732], [8.06, 8.872, 5.161], [7.922, 12.838, 10.758], [10.915, 3.681, 6.264], [8.156, 13.567, 14.286], [5.197, 12.947, 8.839], [0.555, 7.026, 2.509], [6.127, 1.805, 10.579], [3.762, 7.509, 4.877], [1.267, 1.554, 2.605], [13.595, 6.31, 7.469]], "Te": [[9.559, 5.272, 12.827], [5.703, 4.559, 14.29], [9.152, 0.516, 8.075], [12.204, 2.962, 10.039], [2.616, 8.067, 8.633], [10.981, 11.264, 12.742], [5.556, 14.454, 5.493], [11.894, 7.806, 0.629], [10.634, 4.007, 2.303], [9.511, 10.49, 1.934], [8.858, 2.269, 1.091], [3.17, 1.204, 6.069], [0.65, 11.811, 12.439], [5.913, 10.158, 12.625], [12.952, 13.544, 9.641], [9.938, 8.84, 12.013], [0.247, 2.682, 6.391], [2.143, 0.892, 10.051], [11.973, 1.236, 3.843], [12.195, 14.096, 1.674], [3.769, 3.657, 4.68], [4.907, 4.746, 8.44], [12.337, 14.31, 6.178], [5.292, 1.186, 1.365], [7.296, 5.375, 5.357], [4.481, 7.364, 1.063], [8.336, 12.473, 5.434], [7.709, 2.705, 4.905], [1.076, 8.114, 13.09], [3.923, 5.078, 12.239], [10.111, 7.156, 8.605], [11.554, 10.028, 6.294]]}}, "structure_relaxed_by_dft": {"cubic_cell_side_angstrom": 14.716, "positions_angstrom": {"Ge": [[14.038, 4.102, 8.27], [7.714, 9.429, 10.851], [1.606, 4.964, 5.43], [4.791, 13.96, 3.165], [7.876, 12.585, 1.811], [0.918, 13.341, 10.363], [11.46, 6.078, 6.656], [10.738, 10.047, 8.865], [8.085, 2.946, 13.295], [10.09, 5.971, 0.7], [2.853, 9.313, 6.413], [5.649, 7.395, 8.695], [8.934, 6.94, 4.155], [7.89, 7.882, 7.48], [7.051, 2.997, 2.218], [1.185, 0.802, 0.346], [2.682, 8.311, 2.884], [8.321, 0.652, 10.471], [6.733, 12.819, 12.769], [2.54, 5.526, 7.837], [14.67, 7.062, 10.504], [11.054, 12.424, 5.394], [2.755, 6.567, 14.378], [10.209, 2.973, 8.415], [11.548, 12.102, 2.983], [3.19, 13.1, 7.419], [0.475, 3.168, 12.934], [2.273, 14.056, 3.003], [13.145, 11.508, 11.247], [13.636, 6.617, 13.775], [6.65, 2.866, 8.013], [3.552, 3.173, 1.699], [4.606, 14.576, 10.486], [1.637, 5.273, 1.49], [0.424, 11.052, 4.048], [14.055, 11.392, 7.718]], "Se": [[11.343, 6.855, 4.404], [13.977, 1.127, 13.772], [4.225, 11.19, 6.176], [1.714, 11.61, 8.912], [1.165, 4.681, 9.749], [9.871, 1.615, 11.901], [0.454, 9.547, 5.982], [5.666, 11.851, 2.334], [12.763, 5.999, 11.698], [14.332, 4.606, 0.246], [8.367, 7.193, 1.848], [13.339, 9.725, 9.616], [13.25, 10.403, 2.759], [7.729, 10.181, 8.559], [0.78, 13.278, 4.757], [2.319, 10.63, 2.723], [8.372, 4.249, 9.187], [8.639, 14.218, 3.403], [2.643, 2.331, 13.957], [1.843, 13.267, 0.771], [4.686, 14.046, 12.8], [6.817, 7.242, 10.842], [8.055, 8.868, 5.233], [8.04, 13.038, 10.797], [10.88, 3.801, 6.281], [8.262, 13.658, 14.411], [5.115, 12.881, 8.983], [0.611, 7.25, 2.577], [6.138, 1.804, 10.479], [3.78, 7.69, 4.927], [1.304, 1.525, 2.665], [13.737, 6.323, 7.315]], "Te": [[9.422, 5.262, 13.057], [5.715, 4.513, 0.311], [9.218, 0.587, 8.03], [12.318, 2.981, 9.922], [2.587, 8.076, 8.72], [11.187, 11.225, 12.928], [5.554, 14.488, 5.572], [11.952, 7.792, 0.646], [10.809, 3.962, 2.199], [9.613, 10.627, 1.955], [9.289, 2.045, 0.923], [3.249, 1.258, 6.144], [0.628, 11.994, 12.565], [6.047, 10.343, 12.628], [13.087, 13.75, 9.834], [10.043, 8.915, 12.031], [0.304, 2.693, 6.347], [2.204, 0.866, 10.163], [11.934, 1.166, 4.002], [12.584, 14.228, 1.931], [3.953, 3.673, 4.83], [4.84, 4.812, 9.018], [12.471, 14.422, 6.319], [5.414, 1.009, 1.358], [7.178, 5.33, 5.198], [4.391, 8.133, 0.987], [8.47, 12.673, 5.442], [7.787, 2.706, 4.764], [0.953, 8.097, 13.078], [4.133, 5.287, 12.651], [10.35, 7.29, 8.738], [11.61, 10.085, 6.277]]}}, "run_times": ["melt and quench on a learned NEP in LAMMPS, and an anneal on PET-MAD-S 1.6, 6 runs (100 atoms): 980 to 1,130 s each on 4 vCPUs (AMD EPYC).", "r²SCAN+rVV10 relaxation in VASP, 6 runs (100 atoms): 590 to 2,895 s each on 16 vCPUs (AMD EPYC).", "r²SCAN response to a field in VASP, 4 runs (100 atoms): 1,238 to 2,182 s each on 16 vCPUs (AMD EPYC, Intel Xeon).", "r²SCAN+rVV10 force constants in VASP, 4 runs (100 atoms): 425 to 719 s each on 16 vCPUs (AMD EPYC, Intel Xeon).", "r²SCAN+rVV10 elastic constants in VASP, 6 runs (100 atoms): 661 to 1,434 s each on 16 vCPUs (AMD EPYC, Intel Xeon).", "HSE06 levels in VASP, 4 runs (100 atoms): 146 to 320 s each on 16 vCPUs (AMD EPYC).", "r²SCAN optical spectrum in VASP, 4 runs (100 atoms): 413 to 926 s each on 16 vCPUs (AMD EPYC)."]}